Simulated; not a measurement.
{"formula": "Ce2AuP3", "space_group": "Pnma", "property": "plasma frequency and Fermi velocity", "method": {"name": "r²SCAN", "program": "The DFT code and BoltzTraP2 26.3.1", "known_error": "In our tests on 28 metals, its plasma frequencies missed the measured ones by 13% in the median and were mostly too high, most of all in the magnets Fe and FeSn, at 1.7 and 2.6 times the measured."}, "notes": ["BoltzTraP2 interpolated the bands from 12278 irreducible k-points. The sums over the Fermi surface are at 300 K, without spin–orbit coupling. The plasma frequency is Drude's, unscreened. All electrons are taken to have one mean free path λ, which isn't calculated. Correlations that make electrons heavier are left out.", "These are the figures of the magnetic order that is given, and can change much with that order.", "Where Ce's 4f states lie at the Fermi level, their correlation can make the real velocity and plasma frequency far lower.", "The remaining notes are on the crystal's structure and ground state.", "r²SCAN leaves the 4f electron of trivalent Ce at the Fermi level, which can make an insulator a metal. A partly filled 4f shell has several states in r²SCAN, and a calculation can end in one that is up to 0.1 eV per atom above the lowest.", "r²SCAN can give a metal moments that are too large, or that the real one lacks, and can choose the wrong order."], "caution": "The crystal's structure or ground state is in some doubt; see the notes after the results.", "structure": {"cell": {"a": 7.714, "b": 4.215, "c": 16.162}, "sites": [["Ce", "4c", 0.099, 0.25, 0.2048], ["Ce", "4c", 0.2381, 0.25, 0.4764], ["Au", "4c", 0.0078, 0.25, 0.6489], ["P", "4c", 0.0307, 0.25, 0.9063], ["P", "4c", 0.201, 0.25, 0.7984], ["P", "4c", 0.3853, 0.25, 0.0885]], "relaxed_in": "r²SCAN", "starting_structure": "a measured one from the Crystallography Open Database"}, "values": {"plasma_frequency_eV": 0.93, "rms_fermi_velocity_1e5_m_per_s": 1.56, "resistivity_times_mean_free_path_1e-16_ohm_m2": 110, "lowest_plasma_frequency_eV": 0.91, "highest_plasma_frequency_eV": 0.96, "resistivity_times_mean_free_path_along_best_axis_1e-16_ohm_m2": 90.7, "resistivity_times_mean_free_path_along_worst_axis_1e-16_ohm_m2": 123, "spin_polarisation_of_current_percent": -2}, "ground_state": {"method": "r²SCAN", "program": "dft", "energy_above_hull_meV_per_atom": 0, "magnetic_order": "ferromagnetic", "kind_of_order_is_decided_in_this_method": false}, "notes_on_the_results": {"notes": ["The plasma frequency is 0.96 eV along b, 0.93 along c and 0.91 along a, with a root mean square of 0.93.", "The resistivity times λ is 90.7 × 10⁻¹⁶ Ω m² along a, 123 along c and 123 along b, with a harmonic mean of 110.", "The mean plasma frequency is 0.65 eV for the majority spin and 0.67 eV for the minority spin, which add in squares. In these sums the two spins have 0.27 and 0.03 states per eV and atom, with root-mean-square velocities of 1.15 and 3.35 × 10⁵ m/s. With one relaxation time, the current's spin polarisation is 2%, in favour of the minority spin.", "The remaining notes are on the crystal's structure and ground state.", "The magnetic order is undecided, since the lowest states are too close to rank with confidence."]}, "run_times": {"this_property": ["r²SCAN single point with band energies, 55 runs (24 atoms, 180 k-points, spin-polarised): from 5.1 min (bands at 396 k-points) to 8.9 min (bands at 320 k-points) on 16 vCPUs (AMD EPYC), summing to 6.8 h.", "BoltzTraP2, band interpolation and Boltzmann transport, 4 runs (24 atoms, 22 bands): from 3 s (74 irreducible k-points) to 15 s (1,498 irreducible k-points) on 4 vCPUs (AMD EPYC), summing to 26 s.", "BoltzTraP2, band interpolation and Boltzmann transport, 2 runs (24 atoms, 22 bands): 2.2 min (4,217 irreducible k-points) and 7.9 min (12,278 irreducible k-points) on 32 vCPUs (AMD EPYC).", "Together these used 113 vCPU-hours."]}}